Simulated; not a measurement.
{"formula": "BiSbAs", "space_group": "C2/m", "property": "relaxed structure and formation energy", "method": {"name": "r²SCAN+rVV10", "program": "our DFT code", "known_error": "On layered crystals in our tests, it missed measured formation enthalpies by 0.08 eV per atom and volumes by 1.9% on average. Its competing phases and elements may have used any of our builds. Put on one zero, their energies agreed within 0.13 meV per atom in nine of ten, but about one magnetic run in fifty ended in another state."}, "notes": ["A learned potential took the relaxation's first steps, and DFT finished it. No distortion of lower symmetry was looked for, except any that an order of spins or orbitals brings, so the crystal may be unstable against one.", "The hull is built from a list of measured and predicted phases of these elements, in the same method. Most of those were relaxed by a learned potential and then loosely by DFT, which in a few left the potential's cell as it was.", "Without spin–orbit coupling, which lowers free atoms of Tl, Pb, Bi and Po, the cohesive energy is too high.", "The states at the Fermi level are averaged over about 0.1 eV.", "Our list of phases has no other structure of this formula, so none was compared."], "values": {"formation_energy_eV_per_atom": 0.006, "energy_above_hull_meV_per_atom": 37, "cohesive_energy_eV_per_atom": 2.79, "band_gap_eV": 0.0, "states_at_fermi_level_per_eV_per_atom": 0.11, "unenhanced_sommerfeld_coefficient_mJ_per_K2_per_mol_of_atoms": 0.26, "density_g_per_cm3": 7.59, "volume_Å3_per_atom": 29.59, "magnetic_order": "none", "formation_energy_with_spin_orbit_eV_per_atom": 0.025, "band_gap_with_spin_orbit_eV": 0.0, "states_at_fermi_level_with_spin_orbit_per_eV_per_atom": 0.07, "dimensions_of_bonding": 2, "is_polar": false, "nearest_neighbours_Å": {"Sb–As": 2.69, "Bi–As": 2.83}, "neighbours": {"Bi": "4 As (2 at 2.83 and 2 at 3.38 Å) and 1 Bi at 3.07 Å [BiAs₄, all to one side, with angles of 77, 92, 96 and 165°]", "Sb": "1 As at 2.69 Å and 2 Sb at 2.90 Å", "As": "1 Sb at 2.69 Å and 4 Bi (2 at 2.83 and 2 at 3.38 Å)"}, "shortest_distances_of_other_pairs_Å": {"Bi–Sb": 3.4}, "lowest_mixture_of_other_formulas": [{"formula": "BiAs", "space_group": "R3m", "share_of_atoms": 0.667, "formation_energy_eV_per_atom": -0.046, "structure_is_by_analogy": true}, {"formula": "Sb", "share_of_atoms": 0.333}], "energy_above_that_mixture_meV_per_atom": 37}, "structure": {"cell": {"a": 18.969, "b": 4.214, "c": 4.475, "beta": 96.88}, "sites": [["Bi", "4i", 0.0813, 0, 0.0649], ["Sb", "4i", 0.2594, 0, 0.285], ["As", "4i", 0.402, 0, 0.3415]], "relaxed_in": "r²SCAN+rVV10", "before_relaxation": {"source": "a calculated one from the Alexandria database", "space_group": "C2/m", "cell": {"a": 19.29, "b": 4.28, "c": 4.483, "beta": 97.21}, "sites": [["Bi", "4i", 0.081, 0, 0.0624], ["Sb", "4i", 0.26, 0, 0.283], ["As", "4i", 0.4017, 0, 0.3495]]}}, "notes_on_the_results": {"notes": ["The values with spin–orbit coupling rest on a further run, with no atom moved. All the others leave it out. In our tests on six compounds, our DFT code and VASP differed by 0.01 eV per atom on average in the coupling's effect on the formation energy. The coupling's change in the states at the Fermi level is only rough, above all near a band's edge, since its tetrahedra aren't corrected for the bands' curvature.", "Through its 4 As, Bi shares edges with 4 Bi, and corners with 4 Bi (Bi–As–Bi 165°). That count leaves out Sb.", "The strongest bonds, judged by their lengths, form layers, and the shortest contact between those is Sb–Sb at 3.29 Å.", "The formation energy is relative to rhombohedral Bi, rhombohedral Sb and grey As.", "No moments survive from a start with parallel spins.", "It has no gap, as the valence and conduction bands overlap, by at least 0.49 eV.", "With spin–orbit coupling it has no gap, as the valence and conduction bands overlap by at least 0.24 eV. Without it there is none, as they overlap by at least 0.49 eV. The two overlaps come from different k-points, so a change in them needn't all be the coupling's."]}, "run_times": {"relaxation_and_ground_state": ["The learned potential PET-MAD, first guess at the structure, which DFT may not use (6 atoms): 15 s on 4 vCPUs (AMD EPYC).", "Our DFT code, r²SCAN+rVV10 single point, 3 runs (6 atoms): from 10 s (64 k-points, light settings) to 17 s (64 k-points, spin-polarised, light settings) on 4 vCPUs (Intel Xeon), summing to 38 s.", "Our DFT code, r²SCAN+rVV10 relaxation, 3 runs (6 atoms): from 7 s (100 k-points, 11 steps) to 20 s (512 k-points, 10 steps) on 16 vCPUs (AMD EPYC), summing to 36 s.", "Our DFT code, r²SCAN+rVV10 single point with band energies, 3 runs (6 atoms, 320 k-points): from 7 s (bands at 77 k-points) to 20 s (bands at 1,216 k-points) on 16 vCPUs, summing to 37 s.", "Our DFT code, r²SCAN+rVV10 single point with band energies (6 atoms, 320 k-points, bands at 15 k-points): 24 s on 4 vCPUs (Intel Xeon).", "Our DFT code, r²SCAN+rVV10 single point with density of states (6 atoms, 140 k-points, 1,120-point k-mesh for the density of states): 5 s on 16 vCPUs (AMD EPYC).", "Our DFT code, r²SCAN+rVV10+SOC single point with density of states (6 atoms, 140 k-points, 1,120-point k-mesh for the density of states): 18 s on 16 vCPUs (AMD EPYC).", "Our DFT code, r²SCAN+rVV10+SOC single point with band energies (6 atoms, 140 k-points, bands at 13 k-points): 9 s on 16 vCPUs (AMD EPYC).", "Together these used 33 vCPU-minutes."]}}